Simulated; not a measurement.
{"formula": "MgHg2Se2S", "space_group": "Cmc2_1", "property": "vacancy", "of": {"defect": "S vacancy", "charge": 0}, "method": {"name": "r²SCAN+rVV10 supercell, relaxed in a fixed cell", "program": "dft", "known_error": "In 25 pure metals the vacancy's energy was 0.3 eV from the measured one on average and up to 1.1 eV off, and five vacancies other than O's in compounds with a gap were 0.2 to 1.1 eV too low; no alloy or metallic compound was checked, and of magnetic compounds only two oxides, whose O vacancies were 0.3 and 0.9 eV too high."}, "notes": ["It is in a supercell of 72 atoms that repeats every 12.7 Å.", "In the compound the chemical potential of S is at most its element's, and wherever it is lower, the vacancy costs less by as much.", "Only the neutral defect was calculated, though in a crystal with a gap a charged one may cost less.", "The values leave out spin–orbit coupling.", "The remaining notes are on the crystal's structure and ground state.", "Without spin–orbit coupling, a narrow gap in r²SCAN+rVV10 of a compound of Sb, Te, Hg or Tl can be too wide as well as too narrow."], "caution": "Some of these results are doubtful; see the notes after them.", "structure": {"cell": {"a": 12.689, "b": 7.304, "c": 6.915}, "sites": [["Mg", "4a", 0, 0.1529, 0], ["Hg", "8b", 0.1619, 0.3232, 0.4789], ["Se", "8b", 0.1591, 0.3288, 0.8652], ["S", "4a", 0, 0.1498, 0.3524]], "relaxed_in": "r²SCAN+rVV10", "starting_structure": "a calculated one from the Alexandria database"}, "values": {"formation_energy_with_its_atom_put_in_its_element_eV": 2.32, "the_same_with_no_atom_moved_eV": 3.5, "element_as": "orthorhombic S₈ (space group Fddd)", "change_of_net_moment_muB": 0.0}, "ground_state": {"method": "r²SCAN+rVV10", "program": "dft", "energy_above_hull_meV_per_atom": 85, "magnetic_order": "none"}, "notes_on_the_results": {"notes": ["In the unrelaxed cell, electrons or holes crowd the bands, for which our own rough estimate has taken 0.12 eV off. Without such corrections, relaxing gains 1.30 eV.", "Relaxing moves the nearest atoms: 2 Mg by 0.02 Å outwards; 2 Hg by between 1.40 Å inwards and 0.61 Å outwards. The distances that shorten by 0.4 Å or more, to under 3.6 Å, are 2 Hg–Mg from 4.07 to 3.00 Å.", "The crystal's gap in r²SCAN+rVV10 is 0.76 eV, and the vacancy leaves no level deep in it, and no free electrons or holes. Its filled levels lie in the valence band or near it, so any electrons that it frees lie that low, which doesn't rule out a deep donor.", "A learned potential (PET-OMat) gave DFT its first guess. It also pushed the atoms around this vacancy to look for other minima, and the lowest that it reached in that way led DFT to the form that counts. Such a search can miss a still lower one. Also relaxed: the same site from its first guess, 0.07 eV higher (its largest move is Hg's 0.79 Å and its shortest new contact is Hg–Hg at 2.77 Å)."]}, "run_times": {"this_property": ["The learned potential PET-OMat, relaxations of a supercell with a vacancy (71 atoms, 1 defect position): 49 s on 16 vCPUs (AMD EPYC).", "r²SCAN+rVV10 relaxation in a fixed cell, 4 runs (8 k-points): from 1.9 min (72 atoms, 7 steps) to 3.2 min (71 atoms, 9 steps) on 16 vCPUs (Intel Xeon), summing to 10 min.", "r²SCAN+rVV10 single point, 9 runs (71 atoms): from 20 s (8 k-points) to 3.1 min (3×3×3 k-mesh) on 16 vCPUs, summing to 13 min.", "r²SCAN+rVV10 single point, 2 runs (12 atoms): 20 s (48 k-points) and 23 s (162 k-points) on 4 vCPUs (AMD EPYC).", "Together these used 6.5 vCPU-hours.", "Its runs, timed or not, include those on the perfect crystal, but not any shared ones behind its element's energy."]}}